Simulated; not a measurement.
{"formula": "Cs2TcBr5Cl", "space_group": "I4mm", "property": "refractive index and optical absorption", "method": {"name": "r²SCAN+rVV10 by independent particles, moved to HSE06's gap, without excitons, local fields, phonons or spin–orbit coupling", "program": "dft", "known_error": "We have no test on magnets, and in our tests on 54 other crystals with direct gaps over 1.2 eV, it missed the refractive index measured below the gap by 3% on average."}, "notes": ["In a magnet one shift for all transitions is crude, and those within an ion's own shell, which colour many such crystals, are missing.", "The onsets share the error of HSE06's gap. In our one test on a magnet of a 4d or 5d metal HSE06's gap was about 2 eV wider than the measured one, and in 44 magnetic insulators of 3d metals it missed by 0.7 eV on average.", "The remaining notes are on the crystal's structure and ground state.", "Without a U, the gap in r²SCAN+rVV10 of a compound with moments on an open d shell can be several times too narrow.", "r²SCAN+rVV10 can choose the wrong magnetic order, or give one to a crystal that really has none."], "caution": "Some of these results are doubtful; see the notes after them.", "structure": {"cell": {"a": 7.454, "c": 10.611}, "sites": [["Cs", "4b", 0, 0.5, 0], ["Tc", "2a", 0, 0, 0.2489], ["Br", "2a", 0, 0, 0.4866], ["Br", "8c", 0.2396, 0.2396, 0.2497], ["Cl", "2a", 0, 0, 0.0254]], "relaxed_in": "r²SCAN+rVV10", "starting_structure": "a calculated one from the Alexandria database"}, "values": {"refractive_index_at_long_wavelengths": 2.01, "electronic_permittivity": 4.04, "refractive_index_at_589_nm": 2.13, "refractive_index_at_589_nm_by_polarisation": {"across c": 2.16, "along c": 2.08}, "birefringence_at_long_wavelengths": 0.05, "birefringence_at_589_nm": 0.077, "abbe_number": 8.7, "onset_of_direct_absorption_at_1_per_μm_eV": 2.98, "onset_above_band_gap_eV": 0.2, "onset_of_direct_absorption_at_10_per_μm_eV": 3.04, "direct_absorption_at_589_nm_per_μm": 0, "efficiency_of_an_ideal_solar_cell_0.5_μm_thick_by_direct_absorption_percent": 5.0}, "ground_state": {"method": "r²SCAN+rVV10", "program": "dft", "energy_above_hull_meV_per_atom": 2, "magnetic_order": "antiferromagnetic"}, "notes_on_the_results": {"notes": ["Every transition is moved up by 0.84 eV, which makes the least direct gap 2.79 eV, as in HSE06. That is also its band gap, to within 0.02 eV.", "The transition across r²SCAN+rVV10's least direct gap is forbidden or nearly so: its Kane energy 2|p|²/m is under 0.01 eV. The first transition at that point whose mean Kane energy is 1 eV or more lies 1.29 eV higher.", "Some polarisation reaches 1 per μm at 2.89 eV, and at 2.99 eV all of them do, a spread of 0.10 eV. By axis, it is first reached at 2.99 eV across c and 2.89 eV along c.", "Up to 10 eV, the mean ε₂, smoothed by 0.1 eV, has 5 peaks, of which the lowest in energy and the most prominent are 3.9 at 4.2 eV, 3.6 at 5.9 eV, 2.5 at 6.7 eV and 4.0 at 8.9 eV.", "Sunlight (AM1.5G) offers 3.2 mA/cm² above the band gap of 2.78 eV, of which a film 500 nm thick on a mirror, with no reflection at its front, absorbs 2.2. With only the radiative loss of a perfect absorber with that gap, a film's efficiency would be 5.0%.", "The order of its spins splits polarisations that the given structure makes alike, so the spread of the onsets is unsure, and the birefringence may owe something to that order."]}, "run_times": {"this_property": ["HSE06 single point with band energies (18 atoms, 16 k-points, bands at 4 k-points, spin-polarised): 73 s on 16 vCPUs (Intel Xeon).", "r²SCAN+rVV10 single point with independent-particle optics (18 atoms, 64 k-points, 187 bands, k·p interpolation between the k-points, spin-polarised): 4.0 min on 16 vCPUs (Intel Xeon).", "r²SCAN+rVV10 single point with independent-particle optics (18 atoms, 64 k-points, 1 k-point for the optics, 46 empty bands, spin-polarised): 58 s on 16 vCPUs (Intel Xeon).", "Together these used 99 vCPU-minutes."]}}